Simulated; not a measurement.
{"formula": "BaVF7", "space_group": "P2_1/m", "property": "lattice thermal conductivity", "of": {"temperature_K": 600}, "method": {"name": "the phonons' Boltzmann equation with three-phonon, four-phonon and isotope scattering, and wave-like tunnelling between branches, on forces from r²SCAN", "program": "The DFT code, phono3py 4.13 and FourPhonon 1.3, with our own scripts for the force constants", "known_error": "In our tests near 300 K, some in PBEsol, crystals that were too anharmonic for this method or had imaginary modes came out at 0.3 to 4 times the measured value."}, "notes": ["The crystal is taken as perfectly ordered, and any mixing of its elements on one kind of site, as in a solid solution, would usually lower the conductivity, and greatly if their masses differ widely.", "An element's sites are numbered in the order in which the structure lists them.", "Wavevectors q are in the reciprocal axes of the conventional cell.", "The remaining notes are on the crystal's structure and ground state.", "The gap of a halide in r²SCAN is typically 25 to 35% too narrow, by our tests."], "caution": "Some of these results are doubtful; see the notes after them.", "values": {"conductivity_W_per_m_K": null}, "structure": {"cell": {"a": 4.858, "b": 7.386, "c": 6.846, "beta": 94.19}, "sites": [["Ba", "2e", 0.0366, 0.25, 0.3138], ["V", "2e", 0.4503, 0.25, 0.7842], ["F", "2e", 0.1606, 0.25, 0.9338], ["F", "2e", 0.5684, 0.25, 0.5229], ["F", "2e", 0.6094, 0.25, 0.0417], ["F", "4f", 0.1988, 0.082, 0.6503], ["F", "4f", 0.342, 0.5512, 0.2097]], "relaxed_in": "r²SCAN", "starting_structure": "a guess, made by putting other elements into a known structure and scaling its cell"}, "ground_state": {"method": "r²SCAN", "program": "dft", "energy_above_hull_meV_per_atom": 46, "magnetic_order": "none"}, "notes_on_the_results": {"notes": ["The conductivity isn't settled, since at 600 K the calculated widths of its phonons are on average 33.4% of their frequencies, counting none as over 100%, and we trust this perturbation theory only up to 8%. Without four-phonon scattering, whose calculated rates are unsure once they are so high, the mean width would be 10.0%. The fitted force constants give no imaginary phonon.", "The solution itself came to 0.75 W/(m K), as a mean over directions. That and the figures below may be far off, and count as no values. In our tests, crystals that were too anharmonic mostly came out at 0.4 to 0.9 times their measured conductivities, but CuI at 4 times. The force constants were fitted to the forces in 78 randomly displaced supercells, with Born charges found by perturbation theory with r²SCAN.", "By direction, the solution came to 0.70 W/(m K) along a, 0.70 along b and 0.86 along c.", "The heat capacity is 2.88 MJ/(m³ K). In displacements as large as classical thermal motion's, the cubic forces are 25% of the harmonic ones. The strongest bonds set that figure, which says little of a loosely held atom. Over all the modes, most of which carry little heat, the phonons' widths are on average 33.4% of their frequencies, and would be 10.0% without four-phonon scattering. Four-phonon collisions make 48% of the scattering of those that carry the heat.", "Half of the heat is carried by phonons below 48 cm⁻¹, and nine tenths below 552, in a spectrum that reaches 714 and whose widest gap runs from 194 to 268. Half is carried by free paths of over 0.52 nm, in modes that hold 1.2% of the heat capacity. Half is carried by phonons that are faster than 2.0 km/s, and half by those that live longer than 0.24 ps. These medians follow whichever modes still carry the heat, so more scattering can raise them.", "By frequency, in steps of 100 cm⁻¹ from zero, the shares of the heat are 62, 15, 1, 7, 1, 7 and 7%. By branch, counted from the lowest at each wavevector, the first 6 carry 19, 28, 5, 3, 1 and 0%, and the other 48 together 44%.", "These are the 8 modes with the largest shares of the heat on this mesh of 441 wavevectors, each with its number of equivalent wavevectors, its frequency, speed and lifetime, and their joint share: branch 2 at q = (1/9, 1/7, 0), ×4, 24 cm⁻¹, 2.9 km/s, 2.3 ps, 3.9%; branch 2 at q = (1/9, 0, 0), ×2, 21 cm⁻¹, 2.8 km/s, 3.2 ps, 3.2%; branch 2 at q = (0, 0, 1/7), ×2, 18 cm⁻¹, 2.6 km/s, 4.0 ps, 3.1%; branch 1 at q = (1/9, 0, −1/7), ×2, 22 cm⁻¹, 2.3 km/s, 3.6 ps, 2.0%; branch 2 at q = (0, 1/7, 1/7), ×4, 26 cm⁻¹, 2.7 km/s, 1.4 ps, 1.9%; branch 1 at q = (0, 1/7, 0), ×2, 11 cm⁻¹, 1.7 km/s, 5.8 ps, 1.7%; branch 2 at q = (1/9, 1/7, 1/7), ×4, 32 cm⁻¹, 2.7 km/s, 1.3 ps, 1.7%; branch 2 at q = (0, 1/7, 0), ×2, 14 cm⁻¹, 2.2 km/s, 3.1 ps, 1.5%. The modes nearest Γ also stand for the longer waves that the mesh misses, so their shares, and those of the lowest frequencies, depend on the mesh. The four-phonon rates are sampled at random, so the lifetime and share of a mode that is scattered mostly that way can be far off.", "It would be 28% higher without four-phonon scattering, the same with one isotope of each element, and the same by relaxation times. Tunnelling between modes gives 83% of it, or 0.63 W/(m K), which is left out of the shares of the heat above. Our own correction for the longest sound waves, which phono3py's mesh samples poorly, gives 2% of the conductivity. In grains of 100 nm, whose walls scatter every phonon, it is 0.75 W/(m K), or 100% as much. That includes 0.63 W/(m K) of tunnelling, which was calculated again with the walls' scattering added to the modes' widths. Of the heat in those grains, tunnelling aside, half is carried below 51 cm⁻¹ and nine tenths below 553, and the lowest three branches carry 51%. With tunnelling, the conductivity within such a grain is 0.70 W/(m K) along a, 0.69 along b and 0.85 along c. Tunnelling isn't calculated again for the mean values without four-phonon scattering and with one isotope of each element, but is held at 0.63 W/(m K).", "By the fitted force constants, the lowest optical mode at Γ is 32 cm⁻¹, with 90% of its kinetic energy on F (38% on F5 and 22% on F3); and the lowest mode of the waves that double the cell, at q = (0, 1/2, 0), is 37 cm⁻¹, with 45% of its kinetic energy on Ba, 41% on F (13% on F5) and 15% on V. Under 40 cm⁻¹ the fit can be off by tens of cm⁻¹, and can hide a weak instability. A mode can be low because its atoms are heavy, so these shares needn't show which atom is held most loosely.", "At 600 K its phonons are strongly damped. Heat then also shifts their frequencies, which is left out, and can change the value by a third or more.", "A separate calculation of its harmonic spectrum, by frozen waves, found no imaginary mode at its own wavevectors."]}, "run_times": {"this_property": ["Drawing of randomly displaced supercells: 2 s on 4 vCPUs (AMD EPYC).", "r²SCAN single point, 76 runs: from 6 s (54 atoms, 2×2×2 k-mesh) to 24 s (90 atoms, 2×2×2 k-mesh) on 16 vCPUs, summing to 14 min.", "r²SCAN single point, 6 runs (54 atoms): from 9 s (4 k-points) to 15 s (6 k-points) on 4 vCPUs (AMD EPYC), summing to 69 s.", "r²SCAN DFPT permittivity and Born charges with their ground state (18 atoms, 60 k-points, further k-points of its own for the field's response): 16 s on 16 vCPUs (AMD EPYC).", "phono3py and FourPhonon, phonon Boltzmann transport with three-phonon scattering and randomly sampled four-phonon processes, after a fit of force constants to given forces (18 atoms, 441 three-phonon q-points): 7.4 min on 16 vCPUs (Intel Xeon).", "Together these used 5.8 vCPU-hours."]}}